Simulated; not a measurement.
{"film": "amorphous In–Ga–Zn oxide (In:Ga:Zn = 1:2:1)", "defect": "an oxygen vacancy", "method": "Plane-wave PAW DFT in VASP 6.6.1, with the potentials In_d, Ga_d_GW, Zn, O and H, at 450 eV, in a periodic amorphous cell of about 72 metal atoms, made self-consistent at the one k-point (¼, ¼, ¼). Each run begins with a rough one in PBEsol, which in a charged cell gives a BRMIX warning, as it starts from neutral atoms. Every run is a single point at a structure that r²SCAN relaxed in our DFT code, in a cell that a learned potential had quenched. A defect's structure is a minimum from a search about one site. It needn't be the lowest there, nor its charge the stable one. The cell has one defect for about 100 O, and a uniform background cancels any charge. Its O are matched to the perfect film's by the least movement, which also names any vacant site, and a distance from the defect is from the nearest of that site and its H. The O K edge is the absorption of X-rays by one O's 1s electron, in the dipole approximation, as the mean of three polarisations. The cell is made self-consistent, without spin, with a whole 1s electron or half of one taken from that O and from the cell, in the meta-GGA r²SCAN or LAK. With that density held, the empty levels are found at four special k-points. A line's energy is its level, plus the cost in total energy of the whole hole in the same functional, plus one constant for each method, which puts crystalline ZnO's highest peak at 537.6 eV, the median of seven published spectra, which span 1.1 eV. Lines are Gaussians, 1 eV wide at half height, and there are no vibrations or excitations of a second electron. Everything is for 528 to 548 eV. The edge is where the cross-section first reaches 0.25 Mb, the mean energy is weighted by it, and a peak is a maximum that stands out by 3% of the highest. An initial-state shift is the depth of r²SCAN's 1s level with no hole, less the mean in the perfect cell. For that, the levels of the half of the atoms that lie furthest from the defect are aligned with the perfect cell's. The O is the hydroxyl's, or at a vacancy the one within 4 Å whose level the vacancy changes most, up or down. It's compared with the O at the same site of the perfect film. A film's spectrum would be the mean over all its O. The initial-state shifts aren't corrected for the charged defect's periodic images or background. In, Ga and Zn count as bonded to O within 2.65, 2.35 and 2.5 Å, and to H within 2.45, 2.2 and 2.25, and H to O within 1.3.", "film's_making": "The film is modelled by 8 cubic, periodic and stoichiometric cells of 171 atoms, with no surface and no hydrogen of their own. A learned potential cooled each from a melt, at 10 K/ps from 1,900 to 700 K, at no pressure. r²SCAN relaxed the cells to zero pressure, though a cube keeps a shear stress of about 1 GPa, and aged them: it put a vacancy (neutral, and +2) or a proton at each O, or a hydride beside each metal atom, relaxed, undid that and relaxed again, and kept any form that was over 0.04 eV lower with no O–O or metal–metal bond. A wider search can still find lower ones. A sputtered or ALD film isn't made so, and its structure may differ.", "known_errors": "At three sites in r²SCAN with a whole hole, a 3×3×3 mesh in place of the four k-points changed the cross-section by 1% on average, and moved the edge and peaks by at most 0.1 eV, though a faint peak can come or go. No larger cell was tried, and no second code has repeated a spectrum.", "lab_check": "Six measured peaks of crystalline β-Ga₂O₃, In₂O₃ and Mg(OH)₂ were compared with our nearest ones. On the scale that we had fixed beforehand, from the highest peaks of ZnO and MgO, r²SCAN's with a whole hole were 1.0 eV off on average, or 30% of the peaks' spacing, which misses our bar of 15%. That matched different peaks of MgO, so after seeing the spectra we set the scale here on ZnO alone. On it the miss is 0.5 eV (15%) with a whole hole in either functional, which is no fresh test. Half a hole does as well on the oxides, but gives no separate first peak in the hydroxide. The heights weren't checked, and we found no measured spectrum of a film like these or of a defect.", "series": "O K edges: oxygen vacancies in amorphous In–Ga–Zn oxide (In:Ga:Zn = 1:2:1)", "cell": {"name": "cell 3, site 106", "atoms_with_no_defect": "In18 Ga36 Zn18 O99", "side_Å": 12.83, "film's_density_g/cm³": 5.66}, "charge": "+2", "metals_about_the_vacant_site_in_the_perfect_film": "In2Ga", "atoms_within_4_Å_of_the_defect_or_described_below,_by_their_numbers_in_this_cell,_xyz_in_Å": "the vacant site: 0.00 0.00 0.00; In 4: 1.70 1.64 0.22; O 106: -2.20 -0.03 1.43; Ga 22: -0.88 -0.78 2.37; O 169: 2.11 0.08 1.60; O 73: 0.28 -2.05 1.69; Ga 42: 1.96 -1.66 1.03; O 102: 1.72 1.19 -1.88; O 120: -2.31 0.49 -1.64; O 126: 0.22 2.88 -0.43; In 12: -1.28 -1.20 -2.43; O 77: 2.66 -1.34 -0.69; Ga 35: 2.09 -0.58 -2.30; In 14: -1.81 2.48 -1.26; O 72: -2.38 -2.17 -0.97; O 154: 0.67 -1.44 -3.00; O 125: -0.11 0.47 3.39; In 2: -3.50 -0.59 -0.10; O 138: -2.28 2.77 0.86; O 151: 1.86 2.48 2.22; Ga 46: 1.67 0.97 3.38", "O": "atom 73", "is": "the most changed O within 4 Å", "neighbours_(and_how_many_O_each_metal_has)": "Ga at 1.85 Å (4 O), Ga at 1.85 Å (4 O), Ga at 2.04 Å (6 O)", "from_the_defect_Å": 2.68, "in_the_perfect_film": "Ga at 1.85 Å (4 O), Ga at 1.86 Å (4 O), Ga at 2.01 Å (6 O)", "moved_from_there_Å": 0.15, "initial-state_shift_in_r²SCAN_eV": 0.47, "of_which_the_change_from_the_perfect_film_eV": 0.46, "absorption_in_the_perfect_film": {"cross-section_in_Mb_at_every_0.5_eV_from_528_eV": {"r²SCAN, whole hole": "0.00 0.00 0.00 0.00 0.00 0.00 0.01 0.06 0.15 0.32 0.54 0.69 0.73 0.83 1.07 1.29 1.23 0.92 0.70 0.64 0.62 0.58 0.53 0.52 0.49 0.51 0.52 0.54 0.60 0.55 0.46 0.48 0.49 0.47 0.44 0.40 0.38 0.37 0.34 0.32 0.33", "r²SCAN, half a hole": "0.00 0.00 0.00 0.00 0.00 0.01 0.03 0.07 0.14 0.26 0.43 0.55 0.58 0.68 1.00 1.40 1.43 1.15 0.93 0.80 0.76 0.73 0.73 0.65 0.60 0.60 0.62 0.72 0.76 0.65 0.62 0.64 0.62 0.56 0.50 0.47 0.45 0.41 0.38 0.38 0.40", "LAK, whole hole": "0.00 0.00 0.00 0.00 0.00 0.00 0.02 0.07 0.18 0.36 0.55 0.67 0.71 0.83 1.05 1.25 1.18 0.89 0.68 0.61 0.60 0.55 0.50 0.48 0.46 0.48 0.49 0.51 0.57 0.55 0.45 0.47 0.49 0.47 0.43 0.38 0.36 0.35 0.33 0.32 0.34"}, "peaks_in_eV_(and_Mb)": {"r²SCAN, whole hole": "535.6 (1.32), 542.1 (0.60)", "r²SCAN, half a hole": "535.8 (1.48), 541.8 (0.76)", "LAK, whole hole": "535.6 (1.26), 542.2 (0.58), 543.9 (0.49)"}, "edge_eV": {"r²SCAN, whole hole": 532.32, "r²SCAN, half a hole": 532.45, "LAK, whole hole": 532.23}, "mean_energy_eV": {"r²SCAN, whole hole": 538.91, "r²SCAN, half a hole": 539.28, "LAK, whole hole": 538.86}}, "absorption_with_the_defect": {"cross-section_in_Mb_at_every_0.5_eV_from_528_eV": {"r²SCAN, whole hole": "0.00 0.00 0.00 0.00 0.00 0.00 0.01 0.05 0.12 0.24 0.45 0.71 0.91 1.04 1.27 1.41 1.20 0.84 0.56 0.51 0.57 0.57 0.59 0.56 0.49 0.48 0.50 0.51 0.52 0.55 0.57 0.53 0.44 0.38 0.37 0.36 0.34 0.33 0.32 0.32 0.32", "r²SCAN, half a hole": "0.00 0.00 0.00 0.00 0.00 0.00 0.02 0.06 0.13 0.23 0.35 0.48 0.62 0.78 1.10 1.62 1.68 1.14 0.76 0.71 0.70 0.71 0.71 0.67 0.65 0.64 0.62 0.61 0.63 0.69 0.74 0.67 0.55 0.51 0.49 0.44 0.39 0.38 0.37 0.37 0.36", "LAK, whole hole": "0.00 0.00 0.00 0.00 0.00 0.00 0.02 0.08 0.15 0.27 0.49 0.75 0.89 0.99 1.23 1.36 1.13 0.79 0.55 0.53 0.57 0.54 0.54 0.50 0.44 0.45 0.48 0.49 0.50 0.53 0.56 0.53 0.45 0.39 0.37 0.36 0.34 0.33 0.32 0.32 0.31"}, "peaks_in_eV_(and_Mb)": {"r²SCAN, whole hole": "535.4 (1.42), 539.1 (0.59), 543.0 (0.57)", "r²SCAN, half a hole": "535.8 (1.75), 543.0 (0.74)", "LAK, whole hole": "535.4 (1.36), 538.0 (0.57), 543.1 (0.56)"}, "edge_eV": {"r²SCAN, whole hole": 532.52, "r²SCAN, half a hole": 532.57, "LAK, whole hole": 532.43}, "mean_energy_eV": {"r²SCAN, whole hole": 538.76, "r²SCAN, half a hole": 539.18, "LAK, whole hole": 538.72}}, "change_from_the_perfect_film_eV": {"edge": {"r²SCAN, whole hole": 0.2, "r²SCAN, half a hole": 0.11, "LAK, whole hole": 0.21}, "mean energy": {"r²SCAN, whole hole": -0.14, "r²SCAN, half a hole": -0.11, "LAK, whole hole": -0.15}}, "run_times": ["r²SCAN ground state, with core levels and field gradients, in VASP, 2 runs (170 to 171 atoms): 494 to 829 s each on 16 vCPUs (AMD EPYC, Intel Xeon).", "r²SCAN single point with a core hole, and its absorption at that density, in VASP, 2 runs (170 to 171 atoms): 1,828 to 2,141 s each on 16 vCPUs (AMD EPYC).", "r²SCAN single point with half a core hole, and its absorption at that density, in VASP, 2 runs (170 to 171 atoms): 2,176 to 2,265 s each on 16 vCPUs (AMD EPYC).", "LAK single point with a core hole, and its absorption at that density, in VASP, 2 runs (170 to 171 atoms): 2,256 to 2,994 s each on 16 vCPUs (AMD EPYC).", "LAK ground state, with core levels and field gradients, in VASP, 2 runs (170 to 171 atoms): 876 to 1,085 s each on 16 vCPUs (AMD EPYC, Intel Xeon)."]}